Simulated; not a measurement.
{"formula": "InVCl4", "space_group": "C2/c", "property": "magnetocrystalline anisotropy and orbital moments", "method": {"name": "r²SCAN with spin–orbit coupling, in the projected form, by second variation", "program": "dft", "known_error": "Our tests hardly cover such a crystal, and so don't give its error. r²SCAN has no unique form for spins that can tilt. On 60 random magnets with small cells, in the DFT code but with older PAW data and coarser k-meshes, the spin–orbit part in its multicollinear form, which we trust less, differed from the projected form's by a median of 21%, and had the other sign for 6. In the projected form, second variation came within 10% of self-consistent runs for 56 of the 58 of those that had both."}, "notes": ["These values belong to the calculated collinear order, which may well not be the real one, and another order would have others.", "The anisotropy is for 0 K, and includes the dipolar energy. We haven't tested the orbital moments against measurements.", "The remaining notes are on the crystal's structure and ground state.", "In our tests on five chlorides and bromides, the gap in r²SCAN with a U was up to 1.5 eV too narrow.", "r²SCAN+U+rVV10 can choose the wrong magnetic order, or give one to a crystal that really has none."], "caution": "Some of these results are doubtful; see the notes after them.", "values": {"anisotropy_constant_MJ_per_m3": 0.0035, "anisotropy_energy_meV_per_magnetic_atom": 0.0034, "hard_axis": "[0.41 0 1]", "direction_is_clear_of_the_known_error": false, "spin_magnetisation_T": 0.15, "orbital_moments_μB": {"spins along b": {"V": -0.037}, "spins along [3 0 −1]": {"V": -0.037}}}, "structure": {"cell": {"a": 8.959, "b": 12.908, "c": 6.075, "beta": 116.7}, "sites": [["In", "4e", 0, 0.1476, 0.25], ["V", "4e", 0, 0.573, 0.25], ["Cl", "8f", 0.1727, 0.4448, 0.1922], ["Cl", "8f", 0.1571, 0.2959, 0.687]], "relaxed_in": "r²SCAN+U+rVV10 (U = 1 eV on V)", "starting_structure": "a calculated one from the Alexandria database"}, "ground_state": {"method": "r²SCAN+U+rVV10", "program": "dft", "energy_above_hull_meV_per_atom": 136, "magnetic_order": "ferromagnetic", "kind_of_order_is_decided_in_this_method": false}, "notes_on_the_results": {"notes": ["These values may be far off, even in sign, since it is an insulator whose V has 2 of one spin's d orbitals, and none of the other's, over 80% full.", "Spin–orbit coupling is added to the collinear state by second variation. In r²SCAN the spin moments within atomic spheres are V 1.75 μB. This calculation leaves out the U, so its moments and gap differ from the ground state's. Without spin–orbit coupling, and on a rough k-mesh, the gap is about 0.6 eV.", "The easiest direction comes out as b. Spins along [3 0 −1] cost 0.0034 meV per magnetic atom more, and along [0.41 0 1], the hardest, 0.1913. The barrier between the first two is K = 0.0035 MJ/m³, to within about 0.0007 from the k-points and their smearing. K is less than semilocal functionals usually miss by in an insulator, so which direction is easier isn't settled.", "In meV per magnetic atom, the energy along [3 0 −1] less that along b is made of +0.0033 from spin–orbit coupling in second variation and +0.0002 from the dipolar fields between the atoms (without a sample's shape). Half the change in each element's spin–orbit energy is In +0.0019, V −0.0010, Cl +0.0023. That splits what two elements cause together equally between them, and would add up to the first part if second order were exact.", "Orbital moments are means over a site's atoms, projected on orthogonalised (Löwdin) atomic orbitals, in second variation, and positive where parallel to the atom's spin.", "The anisotropy field 2|K|/M would be 0.059 T and the hardness 0.45, but no field, magnetic hardness or energy product is given as a value, since K's sign isn't settled.", "The dipolar part is summed over the spin density of the run without spin–orbit coupling. It leaves out each atom's field on itself, taking an atom to be all the points that lie nearest to it. With touching spheres as the atoms, it would be +0.0001 meV per magnetic atom, in place of +0.0002.", "In its projected form, r²SCAN sees the spin density only along the direction that is being tested, so a tilt of the spins away from that direction has no exchange field.", "The finest k-mesh has 600 points, with a smearing of 0.05 eV. The directions are compared by their free energies at that smearing. The PAW data and the cutoff, of 429 eV, are the defaults of the DFT code.", "The remaining notes are on the crystal's structure and ground state.", "The crystal's relaxation moved far from the starting structure.", "The magnetic order is undecided, since the lowest states are too close to rank with confidence.", "The gap depends on the order: in r²SCAN+U+rVV10 and on the same k-points, another state, with opposed spins and no net moment, has a gap that is 0.13 eV wider."]}, "run_times": {"this_property": ["r²SCAN single point (12 atoms, 75 k-points, spin-polarised): 56 s on 4 vCPUs (Intel Xeon).", "NumPy and SciPy, dipolar sum over the spin density: 18 s on 4 vCPUs (Intel Xeon).", "r²SCAN single point with force-theorem magnetic anisotropy, continued from the converged state (12 atoms, 75 k-points, 600-point k-mesh for the non-self-consistent bands, spin-polarised): 6.6 min on 4 vCPUs (Intel Xeon).", "Together these used 31 vCPU-minutes."]}}